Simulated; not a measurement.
{"formula": "CeO2", "space_group": "Fm-3m", "property": "point defect", "of": {"defect": "Zr on Ce's site"}, "method": {"name": "r²SCAN supercell at one k-point, searched from several starting structures in PBEsol, corrected for its size, and set against HSE06's band edges, with the energies of the states that are stable or nearly so from a larger supercell of 117 atoms", "program": "VASP 6.6.1, with our DFT code for the band edges and the permittivity, and pydefect 0.10.1 for the correction", "known_error": "This sort of defect wasn't checked systematically, but donors' levels deeper than 0.1 eV were 0.4 eV from measured ones on average, and anion vacancies' 0.6 eV; formation energies were 0.5 eV off for Schottky and Frenkel pairs, nearly all in halides, and a like calculation of neutral oxygen vacancies was 0.8 eV off; those tests had no larger supercell."}, "notes": ["The remaining notes are on the crystal's structure and ground state.", "The gap in r²SCAN is typically 20 to 30% too narrow, by our tests."], "caution": "Some of these results are doubtful; see the notes after them.", "values": {"host_band_gap_eV": 3.51, "stable_charges": null, "transition_levels": [{"charges": "+4/+3", "above_valence_band_eV": null, "below_conduction_band_eV": null}, {"charges": "+3/+2", "above_valence_band_eV": 0.67, "below_conduction_band_eV": 2.84}, {"charges": "+2/0", "above_valence_band_eV": 1.06, "below_conduction_band_eV": 2.45}], "formation_energy_with_fermi_level_at_valence_band_top_eV": {"+4": null, "+3": -2.19, "+2": -1.52, "+1": 0.09, "0": 0.61}, "formation_energy_with_fermi_level_in_mid_gap_eV": 0.61, "growth_for_these_energies": {"favours_the_defect": "most", "chemical_potentials_from_elements_at_0_K_eV": {"Zr": -4.73, "Ce": -4.66}, "in_equilibrium_with": ["solid ZrO₂ from the Materials Project"]}, "unpaired_electrons": {"+4": 0, "+3": 1, "+2": 0, "0": 0}}, "structure": {"cell": {"a": 5.438}, "sites": [["Ce", "4a", 0, 0, 0], ["O", "8c", 0.25, 0.25, 0.25]], "relaxed_in": "r²SCAN", "starting_structure": "a measured one from the Crystallography Open Database"}, "ground_state": {"method": "r²SCAN", "program": "our DFT code", "energy_above_hull_meV_per_atom": 0, "magnetic_order": "none"}, "notes_on_the_results": {"notes": ["Charges from +4 to −2 were calculated, in a supercell of 60 atoms whose images lie 10.2 Å apart. There, at one mean-value k-point, away from Γ, VASP relaxed 19 defect structures with PBEsol, and then, with r²SCAN, the best at each charge that the defect held. A relaxation stops, often at its first step in the second functional, once it is predicted to gain under 4 meV more in the first or 8 meV in the second, and that gain is counted. One that runs out of steps may have up to 50 meV left. The size correction (after Kumagai and Oba) uses a static permittivity of 29.", "Aligned by the mean electrostatic potential, HSE06's valence-band top lies 0.56 eV below r²SCAN's, and its conduction-band bottom 0.79 eV above r²SCAN's, whose gap is 2.16 eV with the supercell's settings. Unless it is said below, a deep level stays put while those edges move, so its depth changes by that edge's shift.", "With r²SCAN, VASP also relaxed the states that are stable or nearly so in a larger supercell, of 117 atoms whose images lie 12.8 Å apart, and corrected them likewise. That changed their energies by +0.19 eV at +3, −0.06 eV at +2, 0.00 eV at +1 and −0.01 eV at 0. The results include those changes, while the structures, the relaxation that follows a capture and the energy of any state that wasn't run there are the first cell's. Counting from the valence-band top, the first cell alone gave (+4/+3) at 0.12 eV; (+3/+2) at 0.92 eV; (+2/0) at 1.03 eV. Not all of that is settled. A still larger cell might move (+3/+2) by up to as much again, either way.", "Not every state passed its checks in the larger supercell: at a charge of +4, a filled level lies too near an empty one there to be sure that it holds its electrons. So that cell gives no settled energy at a charge of +4. Any figure for that charge is only rough, and takes its change from the nearest states that passed, as +0.19 eV at +4. That leaves the list of stable charges and the level (+4/+3) unsettled.", "The structure changes from the first supercell to the larger, by about 0.5 Å at a charge of +2. So the energy at such a charge is that of the new form, while any structure that is described for it is the first cell's, which a larger crystal may not have.", "The level (+2/0) takes more than one electron at once (negative U), and there the charge +1 lies 0.54 eV higher.", "At a charge of 0, it has 8 O at 2.25 to 2.28 Å, where Ce had 8 O at 2.35 Å. At a charge of +2, it has 8 O at 2.10 to 2.34 Å, where Ce had 8 O at 2.35 Å, and lies 0.3 Å off the site, and one O atom has moved 0.7 Å off its site. At a charge of +3, with one unpaired electron and 70% of the atoms' spin on two O, it has 8 O at 2.06 to 2.40 Å, where Ce had 8 O at 2.35 Å, and lies 0.4 Å off the site, and one O atom has moved 0.8 Å off its site. At a charge of +4, it has 8 O at 2.05 to 2.32 Å, where Ce had 8 O at 2.35 Å, and lies 0.4 Å off the site, and 2 O atoms have moved 0.7 Å towards the defect's site.", "No figures are given for its capture of an electron at a charge of +3, since one of its two states has another structure in the larger supercell, but the atoms' relaxation between them was calculated only in the smaller one.", "Where Zr has a partly filled d or f shell, its levels are less sure, since r²SCAN misplaces such a shell. Much of the conduction-band bottom lies on Ce, whose 4f levels r²SCAN misplaces, so the defect's levels are less sure than usual.", "This method gives each carrier all of its band edge's move from r²SCAN to HSE06, or none of it, though a carrier may really take a part. Carriers that several atoms near the defect share, or that spread widely only in the larger supercell, are given none, which may leave the calculated state too low at a charge of +4, +3 and +1. So the energy at a charge of +4 turns on that, and isn't settled. That leaves the same results unsettled.", "These numbers aren't settled, and are only for information. The charges that came out stable are +4, +3, +2 and 0. With the Fermi level at the valence-band top, the formation energy came out at −2.30 eV at a charge of +4. Counted from the valence-band top, the runs put the level (+4/+3) at 0.12 eV.", "O₂ is taken as no richer than at 1000 K and 1 bar, and all else is at 0 K. With the Fermi level less than 0.76 eV above the valence-band top its energy is below zero, so it would form until it had pushed the Fermi level back.", "An electron that might trap itself beside it wasn't sought. This Zr has no valence electron left to give once the defect's charge is 0, so at +2 and +4 the further holes are on the host's atoms, some of which may have formed a new bond. Only the nearest neighbours are listed, so longer bonds may be left out. HSE06 often makes so wide a gap too narrow, by a few tenths of an eV or, in the widest, by over 2 eV, so levels may lie further from one edge or both than is given, and one just inside the true gap may be missed. The edges' error also passes into the formation energies of charged states, and of those with a shallow or localised carrier."]}, "run_times": {"this_property": ["Our DFT code, r²SCAN single point (3 atoms, 6×6×6 k-mesh): 2 s on 4 vCPUs (AMD EPYC).", "Our DFT code, HSE06 single point with band energies (3 atoms, 6×6×6 k-mesh, bands at 4 k-points): 15 s on 16 vCPUs (AMD EPYC).", "Our DFT code, r²SCAN single point with band energies (3 atoms, 432 k-points, bands at 4 k-points): 3 s on 4 vCPUs (AMD EPYC).", "Our DFT code, r²SCAN DFPT Γ-point phonons, permittivity and Born charges with their ground state (3 atoms, 7×7×7 k-mesh, 8×8×8 k-mesh for the field's response in a reduced basis, 12×12×12 k-mesh for the sum of the electric susceptibility): 41 s on 4 vCPUs (AMD EPYC).", "pydefect, finite-size charge corrections, 31 runs: 2 to 3 s each on 4 vCPUs, summing to 67 s.", "Its runs, timed or not, include those on the perfect crystal, and any on an element, but not those behind its hull of competing phases."]}}